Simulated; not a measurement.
{"formula": "HfTcPtAl", "space_group": "F-43m", "property": "band gap", "method": {"name": "HSE06, without phonons or spin–orbit coupling, but for the values that name the coupling", "program": "dft", "known_error": "In our tests on nine compounds of Pd, Pt or Ir without moments, none an oxide, fluoride or chloride, HSE06 missed the measured gap by 0.3 eV on average, either way."}, "notes": ["The change that spin–orbit coupling makes to the gap is from HSE06 made self-consistent with it.", "The remaining notes are on the crystal's structure and ground state.", "The ground state's two gaps alone don't show whether spin–orbit coupling has inverted the bands."], "structure": {"cell": {"a": 6.316}, "sites": [["Hf", "4a", 0, 0, 0], ["Tc", "4c", 0.25, 0.25, 0.25], ["Pt", "4d", 0.75, 0.75, 0.75], ["Al", "4b", 0.5, 0.5, 0.5]], "relaxed_in": "r²SCAN", "starting_structure": "a calculated one from the Alexandria database"}, "values": {"band_gap_eV": 0.5, "gap_type": "direct", "valence_top_at": "Γ", "conduction_bottom_at": "Γ", "least_direct_gap_eV": 0.5, "band_gap_with_spin_orbit_eV": 0.42, "least_direct_gap_with_spin_orbit_eV": 0.42}, "ground_state": {"method": "r²SCAN", "program": "dft", "energy_above_hull_meV_per_atom": 21, "band_gap_eV": 0.12, "band_gap_with_spin_orbit_eV": 0.06, "magnetic_order": "none"}, "run_times": {"this_property": ["HSE06 single point with band energies, 2 runs (4 atoms, 6×6×6 k-mesh): 7 s (bands at 2 k-points) and 18 s (bands at 1 k-point) on 16 vCPUs.", "HSE06+SOC single point with band energies, 4 runs (4 atoms, 6×6×6 k-mesh): from 2.4 min (bands at 2 k-points) to 3.2 min (bands at 14 k-points) on 16 vCPUs (Intel Xeon), summing to 11 min.", "Together these used 3.1 vCPU-hours."]}}